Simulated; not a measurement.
{"formula": "K3CrO3F3", "space_group": "R3", "property": "relaxed structure and formation energy", "method": {"name": "r²SCAN", "program": "dft", "known_error": "On oxides and halides in our tests, it missed measured formation enthalpies by 0.07 eV per atom and volumes by 1% on average. Its competing phases and elements may have used any of our builds. Put on one zero, their energies agreed within 0.13 meV per atom in nine of ten, but about one magnetic run in fifty ended in another state."}, "notes": ["A learned potential took the relaxation's first steps, and DFT finished it. No distortion of lower symmetry was looked for, except any that an order of spins or orbitals brings, so the crystal may be unstable against one.", "The hull is built from a list of measured and predicted phases of these elements, in the same method. Most of those were relaxed by a learned potential and then loosely by DFT, which in a few left the potential's cell as it was.", "In our tests the cohesive energies of 22 transition metals missed by 0.4 eV per atom on average, and a compound carries its elements' errors in proportion.", "A label such as K1 counts that element's sites, in the structure's order.", "The formation energy is relative to bcc K, antiferromagnetic bcc Cr, O₂ molecules and F₂ molecules.", "Our list of phases has no other structure of this formula, so none was compared.", "In a chromate or an alkali metal's vanadate, the gap in r²SCAN can be too wide, as four were by 15 to 23% in our tests."], "structure": {"cell": {"a": 6.138, "c": 14.656}, "sites": [["K", "3a", 0, 0, 0], ["K", "3a", 0, 0, 0.247], ["K", "3a", 0, 0, 0.5089], ["Cr", "3a", 0, 0, 0.7584], ["O", "9b", 0.0641, 0.4697, 0.4716], ["F", "9b", 0.1297, 0.7278, 0.328]], "relaxed_in": "r²SCAN", "before_relaxation": {"source": "a guess, made by putting other elements into a known structure and scaling its cell", "space_group": "R3", "cell": {"a": 6.03, "c": 14.937}, "sites": [["K", "3a", 0, 0, 0], ["K", "3a", 0, 0, 0.2355], ["K", "3a", 0, 0, 0.5042], ["Cr", "3a", 0, 0, 0.7449], ["O", "9b", 0.053, 0.4496, 0.4615], ["F", "9b", 0.1186, 0.7163, 0.3159]]}}, "values": {"formation_energy_eV_per_atom": -2.441, "energy_above_hull_meV_per_atom": 71, "cohesive_energy_eV_per_atom": 4.16, "band_gap_eV": 2.79, "gap_is_direct": false, "least_direct_gap_eV": 2.8, "density_g_per_cm3": 2.86, "volume_Å3_per_atom": 15.94, "magnetic_order": "none", "dimensions_of_bonding": 3, "is_polar": true, "nearest_neighbours_Å": {"Cr–O": 1.63, "Cr–F": 2.05, "K–F": 2.48}, "neighbours": {"K1": "3 F at 2.66 Å and 6 O (3 at 2.95 and 3 at 3.22 Å)", "K2": "3 F at 2.48 Å and 3 O at 2.67 Å [KF₃O₃ octahedron, angles 85 to 99°]", "K3": "6 F (3 at 2.68 and 3 at 3.43 Å) and 3 O at 2.76 Å [3 more O at 3.51 Å]", "Cr": "3 O at 1.63 Å and 3 F at 2.05 Å", "O": "1 Cr at 1.63 Å and 4 K at 2.67 to 3.22 Å", "F": "1 Cr at 2.05 Å and 5 K (3 at 2.48 to 2.68 and 2 at 3.43 to 3.53 Å)"}, "shortest_distances_of_other_pairs_Å": {"K–Cr": 3.54, "K–K": 3.62}, "lowest_mixture_of_other_formulas": [{"formula": "K2CrO4", "space_group": "Pnma", "share_of_atoms": 0.42, "formation_energy_eV_per_atom": -2.149, "structure_is_from": "the Materials Project"}, {"formula": "K3CrF6", "space_group": "P2_1/c", "share_of_atoms": 0.4, "formation_energy_eV_per_atom": -3.141, "structure_is_by_analogy": true}, {"formula": "KF", "space_group": "Fm-3m", "share_of_atoms": 0.12, "formation_energy_eV_per_atom": -2.929, "structure_is_from": "the Materials Project"}, {"formula": "O2", "space_group": "C2/m", "share_of_atoms": 0.06, "formation_energy_eV_per_atom": -0.028, "structure_is_from": "the Materials Project"}], "energy_above_that_mixture_meV_per_atom": 71}, "notes_on_the_results": {"notes": ["No moments survive from a start with parallel spins.", "The band gap is indirect, from Γ to the zone-boundary point k = (0, 0, 1.5). The least direct gap lies at the zone-boundary point k = (0, 0, 1.5). Here k is in the reciprocal axes of the conventional cell."]}, "run_times": {"relaxation_and_ground_state": ["The learned potential PET-OMat, first guess at the structure, which DFT may not use (10 atoms): 10 s on 4 vCPUs (AMD EPYC).", "r²SCAN single point, 2 runs (10 atoms): 9 s (6×6×6 k-mesh) and 16 s (4×4×4 k-mesh, spin-polarised) on 4 vCPUs.", "r²SCAN relaxation (10 atoms, 4×4×4 k-mesh, 6 steps): 8 s on 4 vCPUs (AMD EPYC).", "r²SCAN single point with band energies, 3 runs (10 atoms, 4×4×4 k-mesh): from 6 s (bands at 13 k-points) to 26 s (bands at 80 k-points) on 4 vCPUs, summing to 39 s.", "Together these used 5.5 vCPU-minutes."]}}